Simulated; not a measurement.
{"formula": "Sr3GeO5", "space_group": "P4/ncc", "property": "point defect", "of": {"defect": "Sb on Ge's site"}, "method": {"name": "DD-RSH-CAM supercell at one k-point, with the atoms held where r²SCAN left them after a search in PBEsol, and corrected for its size", "program": "VASP 6.6.1, with our DFT code for the band gap and the permittivities, and pydefect 0.10.1 for the correction", "known_error": "Seventeen donors' levels were 0.19 eV from measured ones on average, but the six deeper than 0.1 eV were 0.4 off and the worst 1.7."}, "notes": ["Charges from +1 to −1 were calculated, in a supercell of 72 atoms whose images lie 10.0 Å apart. There, at one mean-value k-point, away from Γ, VASP relaxed eleven defect structures with PBEsol, and then, with r²SCAN, the best at each charge that the defect held. A relaxation stops, often at its first step in the second functional, once it is predicted to gain under 4 meV more in the first or 8 meV in the second, and that gain is counted. One that runs out of steps may have up to 50 meV left. The size correction (after Kumagai and Oba) uses a static permittivity of 11.0 to 14.0 by axis.", "Only the nearest neighbours are listed, so longer bonds may be left out.", "In our tests on nine oxides of Zn, Cd or main-group metals, DD-RSH-CAM's gap was always wider than the measured one, by 0.7 eV on average. So this gap may be too wide, and levels may lie nearer one edge or both than is given.", "The remaining notes are on the crystal's structure and ground state.", "The gap in r²SCAN is typically 20 to 30% too narrow, by our tests."], "caution": "Some of these results are doubtful; see the notes after them.", "values": {"host_band_gap_eV": 6.31, "stable_charges": [1, -1], "transition_levels": [{"charges": "+1/-1", "above_valence_band_eV": 3.86, "below_conduction_band_eV": 2.45}]}, "structure": {"origin_choice": 2, "cell": {"a": 7.073, "c": 11.117}, "sites": [["Sr", "4c", 0.25, 0.25, -0.0114], ["Sr", "8f", 0.0559, 0.9441, 0.25], ["Ge", "4b", 0.75, 0.25, 0], ["O", "4c", 0.25, 0.25, 0.2079], ["O", "16g", 0.163, 0.5755, 0.4023]], "relaxed_in": "r²SCAN", "starting_structure": "a calculated one from the Materials Project"}, "ground_state": {"method": "r²SCAN", "program": "our DFT code", "energy_above_hull_meV_per_atom": 6, "magnetic_order": "none"}, "notes_on_the_results": {"notes": ["VASP then ran DD-RSH-CAM on three of the defect's structures and on the perfect cell, with the atoms held. Those are the states that were stable in r²SCAN or might become so, and the hybrid hasn't tested any other charge. The valence-band top is the perfect cell's highest level, moved by r²SCAN's step from its k-point to the true top, and the gap of 6.3 eV is DD-RSH-CAM's by our DFT code. DD-RSH-CAM's share of exact exchange falls from 100% at short range to 30% at long range, which is the inverse of the crystal's electronic permittivity, and is half way between at 0.3 Å.", "As the Fermi level rises through the gap, the defect's charge goes from +1 to −1. (+1/−1) lies 3.86 eV above the valence-band top and 2.45 eV below the conduction-band bottom. It takes more than one electron at once (negative U), and there the charge 0 lies 0.26 eV higher.", "Counting from the valence-band top, the study from r²SCAN's energies, in HSE06's gap of 4.6 eV, has (+1/−1) at 2.50 eV. That puts (+1/−1) 2.13 eV below HSE06's conduction-band bottom.", "At a charge of +1, it has 4 O at 1.87 Å, where Ge had 4 O at 1.76 Å. At a charge of −1, it has 4 O at 1.98 to 2.05 Å, where Ge had 4 O at 1.76 Å, and lies 0.5 Å off the site, and one O atom has moved 1.0 Å off its site.", "At a charge of −1, DD-RSH-CAM leaves a force of 1.5 eV/Å, net of any in the perfect cell, on an atom, so that state might gain up to some tenths of an eV by relaxing.", "The remaining notes are on the crystal's structure and ground state.", "The crystal's relaxation moved far from the starting structure."]}, "run_times": {"this_property": ["Our DFT code, r²SCAN DFPT permittivity and Born charges with their ground state (36 atoms, 16 k-points, further k-points of its own for the field's response): 42 s on 16 vCPUs (AMD EPYC).", "Our DFT code, RPA@r²SCAN dielectric matrix at one q-point with its ground state (36 atoms, 2 k-points, 2,320 empty bands, 100 eV screening cutoff): 5.5 min on 16 vCPUs (Intel Xeon).", "Our DFT code, DD-RSH-CAM single point (36 atoms, 18 k-points): 4.3 min on 16 vCPUs (Intel Xeon).", "Our DFT code, DD-RSH-CAM's screened stand-in single point with band energies (36 atoms, 18 k-points, bands at 1 k-point): 99 s on 16 vCPUs (AMD EPYC).", "Our DFT code, r²SCAN single point (36 atoms, 16 k-points): 11 s on 4 vCPUs (AMD EPYC).", "Our DFT code, HSE06 single point with band energies (36 atoms, 18 k-points, bands at 1 k-point): 2.1 min on 16 vCPUs (AMD EPYC).", "Our DFT code, r²SCAN single point with band energies (36 atoms, 32 k-points, bands at 4 k-points): 17 s on 4 vCPUs (AMD EPYC).", "Our DFT code, r²SCAN DFPT Γ-point phonons, permittivity and Born charges with their ground state (36 atoms, 16 k-points, further k-points of its own for the field's response): 82 s on 16 vCPUs (AMD EPYC).", "pydefect, finite-size charge corrections, 12 runs: 2 to 3 s each on 4 vCPUs, summing to 25 s.", "Its runs, timed or not, include those on the perfect crystal, and the semilocal search for the defect's structures."]}}